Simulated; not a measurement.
{"formula": "NbPd8Zn2", "space_group": "C2/m", "property": "relaxed structure and formation energy", "method": {"name": "r²SCAN", "program": "dft", "known_error": "On alloys and other crystals with few anions or none in our tests, it missed measured formation enthalpies by 0.05 eV per atom and volumes by 1.5% on average. Its competing phases and elements may have used any of our builds. Put on one zero, their energies agreed within 0.13 meV per atom in nine of ten, but about one magnetic run in fifty ended in another state."}, "notes": ["A learned potential took the relaxation's first steps, and DFT finished it. No distortion of lower symmetry was looked for, except any that an order of spins or orbitals brings, so the crystal may be unstable against one.", "The hull is built from a list of measured and predicted phases of these elements, in the same method. Most of those were relaxed by a learned potential and then loosely by DFT, which in a few left the potential's cell as it was.", "In our tests the cohesive energies of 22 transition metals missed by 0.4 eV per atom on average, and a compound carries its elements' errors in proportion.", "The states at the Fermi level are averaged over about 0.1 eV.", "A label such as Pd1 counts that element's sites, in the structure's order.", "The formation energy is relative to bcc Nb, fcc Pd (ferromagnetic in r²SCAN, unlike the real metal; the moments lower that metal by about 10 meV per Pd atom) and hcp Zn.", "Our list of phases has no other structure of this formula, so none was compared."], "structure": {"cell": {"a": 13.869, "b": 3.98, "c": 6.19, "beta": 107.62}, "sites": [["Nb", "2a", 0, 0, 0], ["Pd", "4i", 0.0991, 0, 0.4574], ["Pd", "4i", 0.1807, 0, 0.9238], ["Pd", "4i", 0.3591, 0, 0.8077], ["Pd", "4i", 0.4568, 0, 0.2703], ["Zn", "4i", 0.2789, 0, 0.3549]], "relaxed_in": "r²SCAN", "before_relaxation": {"source": "a calculated one from the Alexandria database", "space_group": "C2/m", "cell": {"a": 14.033, "b": 4.017, "c": 6.245, "beta": 107.48}, "sites": [["Nb", "2a", 0, 0, 0], ["Pd", "4i", 0.0983, 0, 0.457], ["Pd", "4i", 0.1808, 0, 0.9227], ["Pd", "4i", 0.3597, 0, 0.8086], ["Pd", "4i", 0.4569, 0, 0.2704], ["Zn", "4i", 0.2787, 0, 0.3547]]}}, "values": {"formation_energy_eV_per_atom": -0.398, "energy_above_hull_meV_per_atom": 63, "cohesive_energy_eV_per_atom": 4.23, "band_gap_eV": 0.0, "states_at_fermi_level_per_eV_per_atom": 0.58, "unenhanced_sommerfeld_coefficient_mJ_per_K2_per_mol_of_atoms": 1.36, "density_g_per_cm3": 10.96, "volume_Å3_per_atom": 14.8, "magnetic_order": "none", "dimensions_of_bonding": 3, "is_polar": false, "nearest_neighbours_Å": {"Pd–Zn": 2.6, "Nb–Pd": 2.69}, "neighbours": {"Nb": "12 Pd at 2.69 to 2.79 Å [cuboctahedron]", "Pd1": "3 Zn (2 at 2.64 and 1 at 2.75 Å), 1 Nb at 2.75 Å and 8 Pd at 2.75 to 2.95 Å [cuboctahedron]", "Pd2": "3 Zn (1 at 2.60 and 2 at 2.80 Å), 1 Nb at 2.69 Å and 8 Pd at 2.73 to 2.78 Å [cuboctahedron]", "Pd3": "3 Zn (1 at 2.68 and 2 at 2.73 Å), 7 Pd at 2.74 to 2.78 Å and 2 Nb at 2.79 Å [cuboctahedron]", "Pd4": "1 Zn at 2.67 Å, 9 Pd at 2.73 to 2.86 Å and 2 Nb at 2.78 Å [cuboctahedron]", "Zn": "10 Pd at 2.60 to 2.80 Å and 2 Zn at 2.95 Å [cuboctahedron]"}, "shortest_distances_of_other_pairs_Å": {"Nb–Zn": 3.83, "Nb–Nb": 3.98}, "lowest_mixture_of_other_formulas": [{"formula": "NbPd6Zn", "space_group": "P4/mmm", "share_of_atoms": 0.727, "formation_energy_eV_per_atom": -0.453, "structure_is_from": "Alexandria"}, {"formula": "Pd2Zn", "space_group": "Pnma", "share_of_atoms": 0.273, "formation_energy_eV_per_atom": -0.48, "structure_is_from": "the Materials Project"}], "energy_above_that_mixture_meV_per_atom": 63}, "notes_on_the_results": {"notes": ["No lower state came from starting with parallel or opposed spins."]}, "run_times": {"relaxation_and_ground_state": ["The learned potential PET-MAD, first guess at the structure, which DFT may not use (11 atoms): 11 s on 4 vCPUs (AMD EPYC).", "r²SCAN single point, 5 runs (11 atoms): from 25 s (72 k-points, spin-polarised) to 40 s (288 k-points, light settings) on 4 vCPUs (Intel Xeon), summing to 2.6 min.", "r²SCAN single point, 8 runs: from 14 s (11 atoms, 200 k-points, spin-polarised, light settings) to 49 s (22 atoms, 120 k-points, spin-polarised, light settings) on 16 vCPUs (Intel Xeon), summing to 4.1 min.", "r²SCAN relaxation (11 atoms, 240 k-points, 5 steps): 16 s on 16 vCPUs (Intel Xeon).", "r²SCAN single point with band energies (11 atoms, 336 k-points, bands at 404 k-points): 39 s on 16 vCPUs (Intel Xeon).", "Together these used 91 vCPU-minutes."]}}